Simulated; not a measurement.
{"fragment": "O3", "formula": "O3", "covered_by": "chd*, 2 in the cell, or 1.3 a nm²", "abbreviations": {"chd": "1,3-cyclohexadiene, C6H8"}, "face": "Ru(0001)", "about": "Part of a network of reactions for the thermal atomic layer deposition of Ru on itself. The slab was cut from the crystal at rev-vdW-DF2's lattice (a = 2.711, c = 4.276 Å), and is 6.4 Å thick, with its lowest 50% of atoms held. In rev-vdW-DF2's tests of this slab with Cl, CO and an adatom, a finer k-mesh than the energies' moved an energy of adsorption by up to 0.01 eV (0.5%), a wider cell (where the site was the same) by 0.01 eV (0.6%), and more held layers by 0.07 eV (3.3%), where the percentages are of those energies' mean size.", "method": "Plane-wave PAW DFT in our DFT code. rev-vdW-DF2 made the structures and vibrations, from starts that learned potentials proposed, and r²SCAN+rVV10, optB88-vdW and RPBE are single points on those structures. optB88-vdW is close kin to rev-vdW-DF2, so their agreement shows little. RPBE has no dispersion, so it binds large fragments too weakly, to the slab and to each other. A star marks what is adsorbed. Energies are electronic, with no zero-point energy unless they say so. PET-MAD ran with D3 dispersion. The slab is Ru100, with its lowest 50 atoms held, in a cell of 1.59 nm² by 25 Å, with a dipole correction. Its k-mesh is 2×2 shifted for structures and 3×3 shifted for energies, which are extrapolated from a Gaussian smearing of 0.2 eV. Each energy had a search for lower electronic states. rev-vdW-DF2's also tested for a magnet, and the other methods have spin only where it found one. In a bond or a structure the slab's atoms are marked (s) and the layer's (l), and z is from the slab's highest atom under the layer alone. Atoms count as bonded within 1.22 times the sum of their covalent radii plus 0.1 Å, and hollows of different stacking aren't told apart. Wavenumbers are with the slab held still, so by the reduced mass the stretch of a bond to one of its atoms is too low, by up to about half where that atom is much the lighter. The layer is held still too, so the stretch of a heavy atom's bond to one of its light atoms can be several times too low. The layer's copies are spectators, and whatever the equation names is added to them. Every structure has that same count, which stay whole on the slab but are arranged anew, and its energy is taken against the layer alone, as its own search arranged it, which needn't be the lowest way. What is added can squeeze the spectators into the rest of a small cell, which can cost more than on a wide face at this coverage. Only a metal atom that is added, bare or in a complex, may bond to spectators, and not if one of its ligands is their like. Any other bond to one counts as another species, and so as another step. Whether such a layer would form, or last at a process's temperature, isn't tested here.", "the_layer_alone_in_rev-vdW-DF2": {"copies_by_their_bonds": {"C to 1 Ru (×3); C to 2 Ru; H to 1 Ru": 2}}, "known_errors": ["Against 9 binding energies of H, O and small molecules on Ru, Rh and Ir, derived from measurements, the mean absolute error was 0.33 eV (29% of the mean size) in rev-vdW-DF2, 0.49 (43%) in r²SCAN+rVV10, 0.33 (29%) in optB88-vdW and 0.29 (25%) in RPBE. In rev-vdW-DF2, all of them were too strong. RPBE's error is mostly that of NH₃ and two alkanes, which it binds too weakly or not at all. In rev-vdW-DF2, 7 differences between them of over 0.2 eV (0.61 on average) were 25% off, and 100% had the right sign. So rev-vdW-DF2 missed our pass mark (0.2 eV and 25%, with differences under 50% off and 85% right in sign). Trends between faces are barely tested. No measured case had a halogen, a precursor or a large ligand, or was on Mo or a compound.", "That check is of clean faces. Among spectators only two values were checked, water's binding among O on Ru and CO's barrier to burning among O on Rh (with 0.44 of a layer, against the measured 0.5), and the mean absolute error was 0.18 eV (20% of the mean size) in rev-vdW-DF2, 0.33 (37%) in r²SCAN+rVV10, 0.18 (21%) in optB88-vdW and 0.27 (30%) in RPBE. These are too few for a pass.", "A lower arrangement may exist. A fragment that is no step's reactant has seldom had such a start.", "Of 161 random states and tops on covered faces, a search twice as long from another seed found one lower by over 0.1 eV for 29 (18%), by 1.12 eV at most, and only a higher one for 25. It found one for 1 of the 2 that had none.", "In 14 random cases with no spin in the narrower cells, VASP's r²SCAN+rVV10 gave the saddles' heights over their two ends within 0.008 eV of this program's on average (1.0% of their mean size), and 0.04 eV at worst."], "search": "The learned potential PET-MAD relaxed 56 starts, and then 32 changes to the lowest. The starts brought the free molecule down onto the layer or into a hole in it, or took its poses from the clean face, so a lower form may lie behind a barrier. Some were set aside, as it broke up (45 starts). Another learned potential relaxed the lowest again. DFT relaxed 6 of the proposed structures.", "reaction": "O3(g) → O3*", "its_energy_eV": {"covered": {"rev-vdW-DF2": -0.9, "r²SCAN+rVV10": -0.99, "optB88-vdW": -0.96, "RPBE": -0.48, "range": "0.51 eV, 61% of their mean size (0.09 eV without RPBE)", "signs": "agree"}}, "entrance": "PET-MAD pressed the molecule through the layer onto the slab and lifted it off in several ways, and DFT relaxed only the highest point of the lowest one or two, with the height of its centre held and springs that keep its bonds from stretching far, which can raise it. A point whose layer then moved by over 0.8 Å is passed over, so the easiest way in may be lower. It lay 5.4 Å from the slab, and at -0.64 eV against the free molecule in rev-vdW-DF2. So no clear barrier over the gas was seen, but the potential may hide one further in. The layer moved by up to 0.4 Å in that relaxation, so a point further in may lie higher.", "in_rev-vdW-DF2": {"bonded": "it lies clear of the slab", "bonds_to_the_slab_Å": "none, and the nearest contact is 4.44 Å", "own_bonds_Å": {"O1–O2": 1.33, "O2–O3": 1.32}, "bader_charge_e": -0.53, "bader_charges_e": {"O1": -0.33, "O2": 0.11, "O3": -0.32}, "work_function_eV": {"the_layer_alone": 4.05, "with_it": 4.98}, "moment_of_the_cell_μB": 0.58, "wavenumbers_cm-1": "16 57 81 86 101 157 634 885 1009", "to_the_nearest_spectators_Å": ["O1–H(l) 2.15", "O3–H(l) 2.19"], "structure_Å": "O1 0.00 0.00 4.31; O2 -0.97 -0.64 4.95; O3 -1.52 -1.65 4.29; H(l) 0.95 -1.53 3.14; H(l) -1.81 -0.51 2.44"}, "notes": ["On the clean face it relaxed to O2* + O*.", "Some of the clean face's values are from a cell of another width."], "doubts": ["Some of these results are doubtful; see the notes after them."], "notes_on_the_results": {"doubts": ["O3* has no bond to the surface, but a Bader charge of -0.53 e in rev-vdW-DF2. The energy of such a transfer of charge depends on the cell's area, and these functionals tend to overstate it.", "In rev-vdW-DF2 4 of 6 starts of O3* didn't stay as they were. The lowest of those became 3 O*, 9.10 eV below the given state, which may be short-lived.", "On PET-MAD 45 of 56 starts of O3* broke up, so it may split where it reaches the slab, as most of those starts put it in a ready hole in the layer. Its state is only the lowest that stayed whole."]}, "run_times": ["a search for a fragment's layers with the learned potential PET-MAD (226 atoms): 4,389 s on 16 vCPUs (AMD EPYC).", "anneals by molecular dynamics, and relaxations with a learned potential, and not DFT (128 atoms): 90 s on one shared H100.", "relaxations with a learned potential, and not DFT, 2 runs (128 to 131 atoms): 2 s each on one shared H100.", "rev-vdW-DF2 relaxation of a slab in our DFT code, 12 runs (128 to 131 atoms): 242 to 3,263 s each on 16 vCPUs (AMD EPYC, Intel Xeon).", "rev-vdW-DF2 single point on a slab in our DFT code, with a search for lower electronic states, 6 runs (128 to 131 atoms): 69 to 6,494 s each on 16 vCPUs (AMD EPYC, Intel Xeon).", "a search for a fragment's poses with the learned potential PET-MAD (103 atoms): 929 s on 16 vCPUs (AMD EPYC).", "a search for a fragment's poses among spectators with the learned potential PET-MAD (131 atoms): 999 s on 16 vCPUs (Intel Xeon).", "r²SCAN+rVV10 single point on a slab in our DFT code, with a search for lower electronic states, 2 runs (128 atoms): 457 to 523 s each on 16 vCPUs (AMD EPYC).", "optB88-vdW single point on a slab in our DFT code, with a search for lower electronic states, 2 runs (128 atoms): 99 to 163 s each on 16 vCPUs (AMD EPYC).", "RPBE single point on a slab in our DFT code, with a search for lower electronic states, 2 runs (128 atoms): 80 to 128 s each on 16 vCPUs (AMD EPYC).", "rev-vdW-DF2 relaxation with a molecule's height held in our DFT code, with the learned potential PET-MAD choosing the steps, 2 runs (131 atoms): 861 to 895 s each on 16 vCPUs (Intel Xeon).", "r²SCAN+rVV10 single point on a slab in our DFT code, with a search for lower electronic states, 2 runs (131 atoms): 1,497 to 2,498 s each on 32 vCPUs (AMD EPYC, Intel Xeon).", "optB88-vdW single point on a slab in our DFT code, with a search for lower electronic states, 2 runs (131 atoms): 397 to 441 s each on 32 vCPUs (AMD EPYC).", "RPBE single point on a slab in our DFT code, with a search for lower electronic states, 2 runs (131 atoms): 278 to 347 s each on 32 vCPUs (AMD EPYC).", "rev-vdW-DF2 force constants of an adsorbate by finite differences in our DFT code (131 atoms): 1,463 s on 16 vCPUs (Intel Xeon).", "rev-vdW-DF2 single point on a slab in our DFT code, with a search for lower electronic states (131 atoms): 716 s on 32 vCPUs (AMD EPYC)."]}